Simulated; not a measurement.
{"film": "amorphous In–Zn oxide (In:Zn = 1:3)", "defect": "an oxygen vacancy", "method": "Plane-wave PAW DFT in VASP 6.6.1, with the potentials In_d, Ga_d_GW, Zn, O and H, at 450 eV, in a periodic amorphous cell of about 72 metal atoms, made self-consistent at the one k-point (¼, ¼, ¼). Each run begins with a rough one in PBEsol, which in a charged cell gives a BRMIX warning, as it starts from neutral atoms. Every run is a single point at a structure that r²SCAN relaxed in our DFT code, in a cell that a learned potential had quenched. A defect's structure is a minimum from a search about one site. It needn't be the lowest there, nor its charge the stable one. The cell has one defect for about 100 O, and a uniform background cancels any charge. Its O are matched to the perfect film's by the least movement, which also names any vacant site, and a distance from the defect is from the nearest of that site and its H. The O K edge is the absorption of X-rays by one O's 1s electron, in the dipole approximation, as the mean of three polarisations. The cell is made self-consistent, without spin, with a whole 1s electron or half of one taken from that O and from the cell, in the meta-GGA r²SCAN or LAK. With that density held, the empty levels are found at four special k-points. A line's energy is its level, plus the cost in total energy of the whole hole in the same functional, plus one constant for each method, which puts crystalline ZnO's highest peak at 537.6 eV, the median of seven published spectra, which span 1.1 eV. Lines are Gaussians, 1 eV wide at half height, and there are no vibrations or excitations of a second electron. Everything is for 528 to 548 eV. The edge is where the cross-section first reaches 0.25 Mb, the mean energy is weighted by it, and a peak is a maximum that stands out by 3% of the highest. An initial-state shift is the depth of r²SCAN's 1s level with no hole, less the mean in the perfect cell. For that, the levels of the half of the atoms that lie furthest from the defect are aligned with the perfect cell's. The O is the hydroxyl's, or at a vacancy the one within 4 Å whose level the vacancy changes most, up or down. It's compared with the O at the same site of the perfect film. A film's spectrum would be the mean over all its O. The initial-state shifts aren't corrected for the charged defect's periodic images or background. In, Ga and Zn count as bonded to O within 2.65, 2.35 and 2.5 Å, and to H within 2.45, 2.2 and 2.25, and H to O within 1.3.", "film's_making": "The film is modelled by 7 cubic, periodic and stoichiometric cells of 153 atoms, with no surface and no hydrogen of their own. A learned potential cooled each from a melt, at 30 K/ps from 1,900 to 700 K, at no pressure. Most compositions were cooled more slowly, but those like this one then tend to crystallise. 3 more of this film's cells were dropped for beginning to crystallise. r²SCAN relaxed the cells to zero pressure, though a cube keeps a shear stress of about 1 GPa, and aged them: it put a vacancy (neutral, and +2) or a proton at each O, or a hydride beside each metal atom, relaxed, undid that and relaxed again, and kept any form that was over 0.04 eV lower with no O–O or metal–metal bond. A wider search can still find lower ones. A sputtered or ALD film isn't made so, and its structure may differ.", "known_errors": "At three sites in r²SCAN with a whole hole, a 3×3×3 mesh in place of the four k-points changed the cross-section by 1% on average, and moved the edge and peaks by at most 0.1 eV, though a faint peak can come or go. No larger cell was tried, and no second code has repeated a spectrum.", "lab_check": "Six measured peaks of crystalline β-Ga₂O₃, In₂O₃ and Mg(OH)₂ were compared with our nearest ones. On the scale that we had fixed beforehand, from the highest peaks of ZnO and MgO, r²SCAN's with a whole hole were 1.0 eV off on average, or 30% of the peaks' spacing, which misses our bar of 15%. That matched different peaks of MgO, so after seeing the spectra we set the scale here on ZnO alone. On it the miss is 0.5 eV (15%) with a whole hole in either functional, which is no fresh test. Half a hole does as well on the oxides, but gives no separate first peak in the hydroxide. The heights weren't checked, and we found no measured spectrum of a film like these or of a defect.", "series": "O K edges: oxygen vacancies in amorphous In–Zn oxide (In:Zn = 1:3)", "cell": {"name": "cell 5, site 138", "atoms_with_no_defect": "In18 Zn54 O81", "side_Å": 12.4, "film's_density_g/cm³": 6.03}, "charge": "+2", "metals_about_the_vacant_site_in_the_perfect_film": "In3Zn", "atoms_within_4_Å_of_the_defect_or_described_below,_by_their_numbers_in_this_cell,_xyz_in_Å": "the vacant site: 0.00 0.00 0.00; O 101: 0.22 -1.17 -1.15; O 147: 0.90 0.20 1.70; In 1: -1.68 -0.04 -1.01; Zn 55: 0.78 -1.78 1.19; In 10: 1.30 0.51 -1.95; O 73: -0.60 1.54 -2.07; In 12: -0.17 2.00 1.85; O 91: -2.08 1.04 2.14; O 142: 2.62 1.60 -0.77; O 116: -1.00 -2.87 1.11; O 139: -3.25 -0.92 0.14; In 6: 2.86 1.13 1.62; O 104: -1.16 3.26 0.56; O 85: 2.56 -2.48 0.60; O 123: -2.23 -1.44 -2.48; O 109: -3.11 1.63 -1.04; O 74: 2.93 -0.85 -2.23; In 16: -0.30 -1.93 -3.28; O 77: 1.79 2.98 1.64; Zn 64: 0.97 -0.30 3.71; In 8: 2.38 -2.73 -1.55; O 148: 0.61 -2.15 3.26", "about_this_form": ["The film doesn't go back once this defect is undone, so its changes include a lasting rearrangement."], "O": "atom 101", "is": "the most changed O within 4 Å", "neighbours_(and_how_many_O_each_metal_has)": "In at 2.16 Å (5 O), In at 2.21 Å (5 O), In at 2.32 Å (5 O), Zn at 2.48 Å (5 O)", "from_the_defect_Å": 1.65, "in_the_perfect_film": "Zn at 1.90 Å (4 O), In at 2.10 Å (5 O), In at 2.12 Å (6 O)", "moved_from_there_Å": 1.31, "initial-state_shift_in_r²SCAN_eV": 0.18, "of_which_the_change_from_the_perfect_film_eV": 0.64, "absorption_in_the_perfect_film": {"cross-section_in_Mb_at_every_0.5_eV_from_528_eV": {"r²SCAN, whole hole": "0.00 0.00 0.00 0.00 0.02 0.05 0.13 0.27 0.50 0.77 0.87 0.86 0.87 0.80 0.68 0.59 0.55 0.53 0.51 0.56 0.70 0.82 0.82 0.68 0.54 0.47 0.46 0.46 0.44 0.39 0.38 0.39 0.41 0.47 0.51 0.47 0.39 0.33 0.30 0.29 0.30", "r²SCAN, half a hole": "0.00 0.00 0.00 0.02 0.05 0.10 0.19 0.33 0.56 0.80 0.85 0.85 0.91 0.90 0.80 0.73 0.68 0.60 0.58 0.68 0.82 0.95 0.95 0.82 0.69 0.64 0.64 0.60 0.51 0.45 0.46 0.46 0.49 0.56 0.59 0.54 0.45 0.39 0.35 0.35 0.35", "LAK, whole hole": "0.00 0.00 0.00 0.00 0.02 0.06 0.14 0.29 0.53 0.77 0.83 0.84 0.85 0.75 0.63 0.55 0.53 0.52 0.50 0.54 0.67 0.78 0.80 0.67 0.53 0.46 0.45 0.45 0.42 0.38 0.37 0.39 0.42 0.48 0.51 0.45 0.37 0.32 0.30 0.29 0.30"}, "peaks_in_eV_(and_Mb)": {"r²SCAN, whole hole": "533.9 (0.87), 538.8 (0.84), 545.0 (0.51)", "r²SCAN, half a hole": "534.2 (0.92), 538.7 (0.98), 544.9 (0.59)", "LAK, whole hole": "533.8 (0.86), 538.8 (0.81), 544.9 (0.51)"}, "edge_eV": {"r²SCAN, whole hole": 531.45, "r²SCAN, half a hole": 531.26, "LAK, whole hole": 531.38}, "mean_energy_eV": {"r²SCAN, whole hole": 538.52, "r²SCAN, half a hole": 538.64, "LAK, whole hole": 538.51}}, "absorption_with_the_defect": {"cross-section_in_Mb_at_every_0.5_eV_from_528_eV": {"r²SCAN, whole hole": "0.00 0.00 0.00 0.00 0.03 0.11 0.29 0.64 0.93 0.96 0.79 0.65 0.73 0.77 0.74 0.71 0.62 0.59 0.66 0.73 0.74 0.69 0.57 0.49 0.48 0.44 0.41 0.39 0.35 0.31 0.26 0.24 0.22 0.21 0.20 0.21 0.24 0.26 0.30 0.32 0.33", "r²SCAN, half a hole": "0.00 0.00 0.00 0.02 0.07 0.18 0.41 0.75 1.08 1.07 0.80 0.75 0.84 0.89 0.90 0.82 0.74 0.75 0.83 0.91 0.94 0.85 0.73 0.68 0.61 0.57 0.54 0.50 0.44 0.36 0.31 0.28 0.25 0.23 0.23 0.25 0.27 0.30 0.32 0.33 0.37", "LAK, whole hole": "0.00 0.00 0.00 0.01 0.04 0.14 0.34 0.68 0.87 0.86 0.72 0.64 0.74 0.76 0.73 0.70 0.60 0.56 0.63 0.70 0.70 0.66 0.55 0.47 0.46 0.43 0.41 0.38 0.35 0.31 0.26 0.23 0.21 0.20 0.20 0.21 0.24 0.27 0.30 0.32 0.34"}, "peaks_in_eV_(and_Mb)": {"r²SCAN, whole hole": "532.3 (0.98), 534.3 (0.77), 537.9 (0.74)", "r²SCAN, half a hole": "532.2 (1.13), 534.8 (0.91), 537.9 (0.94)", "LAK, whole hole": "532.2 (0.89), 534.3 (0.77), 537.8 (0.71)"}, "edge_eV": {"r²SCAN, whole hole": 530.91, "r²SCAN, half a hole": 530.69, "LAK, whole hole": 530.82}, "mean_energy_eV": {"r²SCAN, whole hole": 537.49, "r²SCAN, half a hole": 537.48, "LAK, whole hole": 537.5}}, "change_from_the_perfect_film_eV": {"edge": {"r²SCAN, whole hole": -0.54, "r²SCAN, half a hole": -0.57, "LAK, whole hole": -0.56}, "mean energy": {"r²SCAN, whole hole": -1.03, "r²SCAN, half a hole": -1.16, "LAK, whole hole": -1.01}}, "run_times": ["r²SCAN ground state, with core levels and field gradients, in VASP, 2 runs (152 to 153 atoms): 571 to 574 s each on 16 vCPUs (AMD EPYC, Intel Xeon).", "r²SCAN single point with a core hole, and its absorption at that density, in VASP, 2 runs (152 to 153 atoms): 1,412 to 1,443 s each on 16 vCPUs (AMD EPYC).", "r²SCAN single point with half a core hole, and its absorption at that density, in VASP, 2 runs (152 to 153 atoms): 1,059 to 1,311 s each on 16 vCPUs (AMD EPYC, Intel Xeon).", "LAK single point with a core hole, and its absorption at that density, in VASP, 2 runs (152 to 153 atoms): 1,436 to 1,491 s each on 16 vCPUs (AMD EPYC, Intel Xeon).", "LAK ground state, with core levels and field gradients, in VASP, 2 runs (152 to 153 atoms): 523 to 538 s each on 16 vCPUs (AMD EPYC, Intel Xeon)."]}